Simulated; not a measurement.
{"formula": "AgNbS4", "space_group": "P1", "property": "band gap under pressure", "method": {"name": "r²SCAN, from cells of slightly less and more volume with the shape and atoms relaxed, at 0 K", "program": "dft", "known_error": "In our tests of r²SCAN on nine mostly stiff crystals without moments, the gap's dE/d ln V was on average 1.0 eV from the measured one and its dE/dP 7 meV per GPa, though a soft crystal's error per GPa can be many times that."}, "notes": ["The remaining notes are on the crystal's structure and ground state.", "r²SCAN puts Cu's and Ag's filled d levels too high, so such a compound's gap is typically 0.6 to 1.1 eV too narrow, and can close."], "caution": "Some of these results are doubtful; see the notes after them.", "structure": {"cell": {"a": 6.324, "b": 7.173, "c": 7.199, "alpha": 118.23, "beta": 96.92, "gamma": 97.14}, "sites": [["Ag", "1a", 0, 0, 0], ["Ag", "1a", 0.0369, 0.4321, 0.5936], ["Nb", "1a", 0.1982, 0.7359, 0.3118], ["Nb", "1a", 0.7445, 0.7332, 0.3103], ["S", "1a", 0.0212, 0.0507, 0.3675], ["S", "1a", 0.0181, 0.787, 0.625], ["S", "1a", 0.3988, 0.5151, 0.0171], ["S", "1a", 0.4566, 0.8335, 0.1013], ["S", "1a", 0.4838, 0.63, 0.5108], ["S", "1a", 0.5439, 0.9539, 0.6115], ["S", "1a", 0.9048, 0.3979, 0.1443], ["S", "1a", 0.9015, 0.5619, 0.9726]], "relaxed_in": "r²SCAN", "starting_structure": "a calculated one from the Alexandria database"}, "values": {"gap_slope_with_pressure_meV_per_GPa": null, "gap_slope_with_log_volume_eV": null, "least_direct_gap_slope_with_log_volume_eV": null, "hydrostatic_bulk_modulus_GPa": 15.4}, "ground_state": {"method": "r²SCAN", "program": "dft", "energy_above_hull_meV_per_atom": 71, "band_gap_eV": 1.41, "magnetic_order": "none"}, "notes_on_the_results": {"notes": ["With 2% less and more volume (steps of 0.02 in ln V), and the shape and atoms relaxed, the pressure changes by +0.28 and −0.33 GPa, which is a bulk modulus of 15.4 GPa. Each 1% of volume changes a by 0.08%, b by 0.58% and c by 0.17%, and the angles too.", "The r²SCAN gap changes by +11 meV when squeezed and by +5 meV when stretched. Those make no single slope. The squeezed side alone gives a dE/d ln V of −0.55 eV and the stretched side 0.27, and neither counts as a result.", "The least direct gap changes by +19 meV when squeezed and by −9 meV when stretched. Those make no single slope. The squeezed side alone gives a dE/d ln V of −0.94 eV and the stretched side −0.43, and neither counts as a result.", "The remaining notes are on the crystal's structure and ground state.", "The crystal's relaxation moved far from the starting structure."]}, "run_times": {"this_property": ["r²SCAN relaxation in a fixed cell, 11 runs (12 atoms, 150 k-points): from 28 s (3 steps) to 77 s (5 steps) on 16 vCPUs, summing to 7.7 min.", "r²SCAN single point with band energies, 2 runs (12 atoms, 36 k-points, bands at 73 k-points): 8 to 9 s each on 16 vCPUs (AMD EPYC).", "r²SCAN single point with band energies (12 atoms, 36 k-points, bands at 41 k-points): 24 s on 4 vCPUs (AMD EPYC).", "Together these used 2.2 vCPU-hours."]}}